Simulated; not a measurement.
{"guest": "Sb", "face": "Ru(10-15)", "about": "Sb in place of Ru, from the face inwards. That bears on whether it gathers at the face of a growing film of Ru, or is buried in it. The face was cut from the crystal with a = 2.71, c = 4.28 Å. It has narrow (0001) terraces, between steps of both close-packed sorts.", "method": "Plane-wave PAW DFT in VASP 6.6.1, with its usual datasets at 450 eV. rev-vdW-DF2 made the structures, from the proposals of the learned potential PET-MAD. RPBE, BEEF-vdW and r²SCAN+rVV10 are single points on those, with all lengths scaled to each one's own lattice. The face is an ideal one, in a small cell with no other defect, and energies are electronic unless they say otherwise. The slab is Ru78, 9.6 Å thick with its lowest 21 atoms held, in a cell of 1.01 nm² by 23.3 Å. Its k-mesh is 2×3 shifted for structures and 3×4 shifted for energies, which are extrapolated from a Gaussian smearing of 0.2 eV, and have a dipole correction. The slab's runs have no spin, and each state was tested for a magnet from one start in rev-vdW-DF2. Against rev-vdW-DF2's, lengths are +0.9% in RPBE, +0.8% in BEEF-vdW, -0.3% in r²SCAN+rVV10. The guest is counted from SbH3 less 3/2 H2, in the gas, and the atom that it replaces from solid Ru.", "search": "One Ru atom was replaced in each of 4 of its planes. At each site, PET-MAD relaxed 32 starts up to 1.5 Å off the site, and DFT the lowest one or two that stayed within 2.4 Å of it and left the other atoms on theirs. Any structure in which whole planes of the film had slid was set aside, even if lower, since these values are for the unfaulted film. The guest may be lower between the atoms, on top of the face, or where a neighbour has filled the site, none of which is sought here, and nor is any barrier.", "known_errors": ["Our check against measurements, mostly quoted ones, had only lone atoms in pure metals, with no halogen and only two on a lattice site. It added the interstitials' zero-point energies. For the deepest H's energy against the enthalpy of solution in the bulk, in 14 cases (H), rev-vdW-DF2 was off by a mean 0.11 eV (24% of their mean size), and by 21% in the changes between them, which met our mark. The first figure is 42% in RPBE, 52% in BEEF-vdW and 23% in r²SCAN+rVV10. For the face's state against the deepest, beside the enthalpy of segregation, in 15 cases (C, S, Si and H), rev-vdW-DF2 was off by a mean 0.29 eV (23% of their mean size), and by 56% in the changes between them, which missed our mark. The first figure is 25% in RPBE, 25% in BEEF-vdW and 30% in r²SCAN+rVV10. Those on a lattice site were off by 0.70 eV (50%) and 0.75 eV (79%), against measurements that we had marked beforehand as weak.", "In random samples, the differences between a case's states and tops moved by a mean 0.01 eV (1% of their mean size) and at most 0.10 eV, in 174 cases, with two more k-points each way in rev-vdW-DF2. Lone atoms' formation energies then moved by a mean 0.01 eV (1% of their mean size) and at most 0.14 eV, in 171 cases. The Bader charges' grid wasn't tested.", "Our DFT code, a second code with its own datasets, differed on the energies between states and tops by a mean 0.02 eV (1% of their mean size) and at most 0.14 eV, in 122 cases, and in r²SCAN+rVV10 by a mean 0.02 eV (1% of their mean size) and at most 0.15 eV, in 122 cases. It didn't repeat the formation energies.", "On lattice sites, a larger slab moved those differences in rev-vdW-DF2 by a mean 0.11 eV (13% of their mean size) and at most 0.53 eV, in 18 cases, and the formation energies by a mean 0.09 eV (5% of their mean size) and at most 0.59 eV, in 20 cases.", "Between the atoms, a larger slab moved those differences in rev-vdW-DF2 by a mean 0.08 eV (4% of their mean size) and at most 0.37 eV, in 9 cases, and the formation energies by a mean 0.05 eV (4% of their mean size) and at most 0.20 eV, in 9 cases.", "With three times the starts, on the same potential, 1 of 119 states and 1 of 15 tops were new or over 0.05 eV lower."], "sites": [{"site_under_the_outermost_atoms_Å": 0.0, "the_guest_lies": "in the site", "formation_energy_eV": {"rev-vdW-DF2": -4.08, "RPBE": -3.44, "BEEF-vdW": -3.82, "r²SCAN+rVV10": -4.24, "range": "0.80 eV, 21% of their mean size", "signs": "agree"}, "energy_over_that_at_3.9_Å_eV": {"rev-vdW-DF2": -3.52, "RPBE": -3.28, "BEEF-vdW": -3.21, "r²SCAN+rVV10": -3.64, "range": "0.43 eV, 13% of their mean size", "signs": "agree"}, "in_rev-vdW-DF2": {"move_off_the_site_Å": 0.33, "height_over_the_clean_face's_outermost_atoms_Å": 0.33, "nearest_neighbours_Å": {"Ru": [2.8, 2.8, 2.84, 2.84, 2.84, 2.84, 2.87]}, "bader_charge_e": 0.12, "largest_move_of_a_film_atom_Å": 0.11, "it_and_its_neighbours_Å": "Sb 0.00 0.00 0.33; Ru -0.28 2.77 0.03; Ru 0.32 -2.77 0.03; Ru -1.69 1.18 -1.62; Ru -1.40 -1.52 -1.62; Ru 2.06 1.63 -0.75; Ru 2.36 -1.16 -0.75; Ru 0.69 0.08 -2.45"}}, {"site_under_the_outermost_atoms_Å": 0.8, "the_guest_lies": "in the site", "formation_energy_eV": {"rev-vdW-DF2": -2.9, "RPBE": -2.31, "BEEF-vdW": -2.72, "r²SCAN+rVV10": -2.98, "range": "0.67 eV, 25% of their mean size", "signs": "agree"}, "energy_over_that_at_3.9_Å_eV": {"rev-vdW-DF2": -2.34, "RPBE": -2.15, "BEEF-vdW": -2.11, "r²SCAN+rVV10": -2.38, "range": "0.27 eV, 12% of their mean size", "signs": "agree"}, "in_rev-vdW-DF2": {"move_off_the_site_Å": 0.66, "height_over_the_clean_face's_outermost_atoms_Å": -0.17, "nearest_neighbours_Å": {"Ru": [2.75, 2.75, 2.77, 2.78, 2.85, 2.86, 3.05, 3.16, 3.16]}, "bader_charge_e": 0.25, "largest_move_of_a_film_atom_Å": 0.07, "it_and_its_neighbours_Å": "Sb 0.00 0.00 -0.17; Ru 1.80 1.60 -1.49; Ru 2.10 -1.18 -1.49; Ru -2.55 1.08 -0.04; Ru -2.26 -1.61 -0.04; Ru -0.01 -2.79 -0.76; Ru -0.61 2.73 -0.76; Ru 0.43 0.05 -3.19; Ru -1.86 1.15 -2.45; Ru -1.57 -1.53 -2.45"}}, {"site_under_the_outermost_atoms_Å": 2.3, "the_guest_lies": "in the site", "formation_energy_eV": {"rev-vdW-DF2": -0.72, "RPBE": -0.32, "BEEF-vdW": -0.79, "r²SCAN+rVV10": -0.81, "range": "0.49 eV, 74% of their mean size", "signs": "agree"}, "energy_over_that_at_3.9_Å_eV": {"rev-vdW-DF2": -0.16, "RPBE": -0.16, "BEEF-vdW": -0.19, "r²SCAN+rVV10": -0.21, "range": "0.05 eV, 28% of their mean size", "signs": "agree"}, "in_rev-vdW-DF2": {"move_off_the_site_Å": 0.03, "height_over_the_clean_face's_outermost_atoms_Å": -2.29, "nearest_neighbours_Å": {"Ru": [2.64, 2.64, 2.67, 2.69, 2.69, 2.75, 2.78, 2.78, 2.78, 2.78, 2.83, 2.83]}, "bader_charge_e": 0.58, "largest_move_of_a_film_atom_Å": 0.16, "it_and_its_neighbours_Å": "Sb 0.00 0.00 -2.29; Ru 0.16 -1.43 -0.08; Ru -0.15 1.43 -0.07; Ru 2.22 0.24 -0.83; Ru -1.32 -1.53 -4.06; Ru -1.61 1.21 -4.06; Ru 0.78 0.08 -4.92; Ru 2.11 1.62 -3.09; Ru 2.41 -1.14 -3.09; Ru -0.26 2.77 -2.28; Ru 0.34 -2.76 -2.28; Ru -2.09 -1.65 -1.33; Ru -2.40 1.16 -1.33"}}, {"site_under_the_outermost_atoms_Å": 3.9, "the_guest_lies": "in the site", "formation_energy_eV": {"rev-vdW-DF2": -0.56, "RPBE": -0.16, "BEEF-vdW": -0.61, "r²SCAN+rVV10": -0.6, "range": "0.45 eV, 93% of their mean size", "signs": "agree"}, "in_rev-vdW-DF2": {"move_off_the_site_Å": 0.06, "height_over_the_clean_face's_outermost_atoms_Å": -3.83, "nearest_neighbours_Å": {"Ru": [2.71, 2.73, 2.73, 2.76, 2.76, 2.76, 2.76, 2.77, 2.78, 2.78, 2.78, 2.78]}, "bader_charge_e": 0.47, "largest_move_of_a_film_atom_Å": 0.15, "it_and_its_neighbours_Å": "Sb 0.00 0.00 -3.83; Ru 2.24 0.24 -2.34; Ru -1.65 1.19 -5.65; Ru -1.35 -1.53 -5.65; Ru -0.17 1.36 -1.44; Ru -2.41 1.11 -3.06; Ru -2.11 -1.61 -3.06; Ru 0.13 -1.37 -1.43; Ru 2.09 1.62 -4.68; Ru 0.73 0.08 -6.51; Ru 2.39 -1.14 -4.68; Ru -0.31 2.76 -3.86; Ru 0.29 -2.76 -3.86"}}], "run_times": ["rev-vdW-DF2 single points on a crystal at several volumes in VASP (2 atoms): 370 s on 16 vCPUs (AMD EPYC).", "RPBE single points on a crystal at several volumes in VASP (2 atoms): 45 s on 16 vCPUs (AMD EPYC).", "BEEF-vdW single points on a crystal at several volumes in VASP (2 atoms): 384 s on 16 vCPUs (AMD EPYC).", "r²SCAN+rVV10 single points on a crystal at several volumes in VASP (2 atoms): 132 s on 16 vCPUs (AMD EPYC).", "a search with the learned potential PET-MAD, 5 runs (78 atoms): 53 to 95 s each on 16 vCPUs (AMD EPYC).", "rev-vdW-DF2 relaxation of a slab in VASP, with the learned potential PET-MAD choosing the steps, 6 runs (78 atoms): 1,734 to 2,584 s each on 16 vCPUs (AMD EPYC, Intel Xeon).", "rev-vdW-DF2 single point on a slab in VASP, with Bader's charges by critic2, 5 runs (78 atoms): 1,188 to 2,824 s each on 16 vCPUs (AMD EPYC, Intel Xeon).", "RPBE, BEEF-vdW and r²SCAN+rVV10 single points on a slab in VASP, 5 runs (78 atoms): 5,975 to 11,708 s each on 16 vCPUs (AMD EPYC, Intel Xeon).", "rev-vdW-DF2 test for spin in VASP, 5 runs (78 atoms): 2,540 to 4,205 s each on 16 vCPUs (AMD EPYC, Intel Xeon).", "rev-vdW-DF2 relaxation of a molecule, and its single points in four functionals, in VASP, 2 runs (2 to 4 atoms): 132 to 213 s each on 16 vCPUs (AMD EPYC)."]}